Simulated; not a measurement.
{"formula": "TiBr2Cl", "space_group": "Amm2", "property": "orbital make-up of the electronic states", "method": {"name": "r²SCAN+U+rVV10 (U = 1.4 eV on Ti), with Löwdin's projections of the states", "program": "our DFT code", "known_error": "In our tests on eleven compounds of Cr to Ni, VASP's U, which acts on other orbitals than our DFT code's, gave the d states 1 to 9 points more of the valence edge, in one made the lowest empty state another band's, and moved the d states' centre up by up to 0.4 eV and the anion's p down by up to 0.6 in the five where those were compared, while another choice of orbitals often changes a share by 10 to 60% of itself."}, "notes": ["Our DFT code projects the states on free atoms' orbitals, made orthogonal by Löwdin's method, and our own script averages over energy, so counts and shares are approximate.", "A shell's centre is the mean energy of the middle 80% of its filled states, over all its element's atoms, and its marks are the means around their 10% and 90% points. Its count includes its share of the bonds, so a formally empty shell has one too.", "Energies are from the valence-band top, and states are counted down to −17 eV. A shell may have gaps between its marks, so its centre is a mean and needn't be a level. Weight in a distant band can pull a mark far out, and the centre too.", "The U lowers the filled states of the shell that it acts on and raises the empty ones, so these figures depend on its size.", "The shares of the highest filled and the lowest empty state are means over any states that are degenerate with them. Those within 0.3 eV can differ, since a flatter band nearby can outweigh that state.", "The rest of the states lies in shells that aren't named, such as most elements' outer s, or in no orbital, as between the atoms. Most metals' empty p shells aren't projected on, so their neighbours' counts and shares take in part of that weight.", "These states are calculated without spin–orbit coupling, which would split Br 4p.", "The remaining notes are on the crystal's structure and ground state.", "In our tests on five chlorides and bromides, the gap in r²SCAN with a U was up to 1.5 eV too narrow.", "r²SCAN+U+rVV10 can choose the wrong magnetic order, or give one to a crystal that really has none.", "A U can give moments to a compound with one d electron that really has none, as it does the metal SrVO₃, and VO₂, whose ions really pair."], "caution": "The crystal's structure or ground state is in some doubt; see the notes after the results.", "structure": {"cell": {"a": 6.075, "b": 11.164, "c": 6.537}, "sites": [["Ti", "4c", 0.2534, 0, 0], ["Br", "2a", 0, 0, 0.3179], ["Br", "2b", 0.5, 0, 0.6785], ["Br", "4d", 0, 0.1615, 0.8455], ["Cl", "4e", 0.5, 0.1494, 0.1456]], "relaxed_in": "r²SCAN+U+rVV10 (U = 1.4 eV on Ti)", "starting_structure": "a calculated one from the Open Quantum Materials Database"}, "values": {"filled_shells": {"Ti 3d": {"electrons_per_atom": 2.5, "centre_eV": -2.53, "lower_mark_eV": null, "upper_mark_eV": -0.2}, "Br 4p": {"electrons_per_atom": 5.3, "centre_eV": -2.7, "lower_mark_eV": -4.2, "upper_mark_eV": -1.4}, "Cl 3p": {"electrons_per_atom": 5.4, "centre_eV": -3.43, "lower_mark_eV": -4.6, "upper_mark_eV": -1.9}}, "shares_within_0.3_eV_of_the_valence_band_top_percent": {"Ti 3d": 71, "Br 4p": 21, "Cl 3p": 8, "the rest": 1}, "shares_within_0.3_eV_of_the_conduction_band_bottom_percent": {"Ti 3d": 86, "Br 4p": 9, "Cl 3p": 4, "the rest": 2}, "shares_of_the_highest_filled_state_percent": {"Ti 3d": 70, "Br 4p": 21, "Cl 3p": 8, "the rest": 1}, "shares_of_the_lowest_empty_state_percent": {"Ti 3d": 87, "Br 4p": 7, "Cl 3p": 4, "the rest": 2}}, "ground_state": {"method": "r²SCAN+U+rVV10", "program": "our DFT code", "energy_above_hull_meV_per_atom": 27, "magnetic_order": "antiferromagnetic"}, "notes_on_the_results": {"notes": ["Part of Ti 3d lies far down, among the s bands, which pull its lower mark down to −6.8 eV, so that isn't given as a value.", "The remaining notes are on the crystal's structure and ground state.", "The electrons with a U may settle in several states, and this is the lowest that a search found in this cell."]}, "run_times": {"this_property": ["Our DFT code, r²SCAN+U+rVV10 single point with density of states (16 atoms, 48 k-points, 405-point k-mesh for the density of states, spin-polarised): 57 s on 16 vCPUs (AMD EPYC)."]}}